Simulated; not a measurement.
{"formula": "C12H18AgN5O3S", "space_group": "Pmn2_1", "property": "Bader charges", "method": {"name": "r²SCAN+rVV10, with Bader's analysis of the density", "program": "our DFT code", "known_error": "In our tests on over 100 crystals, our DFT code's and VASP's mean charges of an element differed by 0.01 e in the median, and by about 0.3 e at most, in perchlorates, where our DFT code's match a calculation with all the electrons."}, "notes": ["Sites are numbered by element in the order of the structure's list, and are given only where an element's atoms differ by 0.05 e or more.", "A Bader charge is not an oxidation state: in a salt it's usually smaller, and in an alloy it also counts how the atoms share the space.", "Our own script averages the atoms' charges, and gives any maximum of the density on a bond between two like atoms of a non-metal or metalloid to those atoms.", "The remaining notes are on the crystal's structure and ground state.", "r²SCAN+rVV10 puts Cu's and Ag's filled d levels too high, so such a compound's gap is typically 0.6 to 1.1 eV too narrow, and can close."], "values": {"mean_charges_e": {"Ag": 0.6, "C": 0.32, "O": -1.42, "N": -1.11, "H": 0.11, "S": 3.34}, "charges_of_unlike_sites_e": {"C1": -0.22, "C2": 0.51, "C3": 0.6, "C4": 0.61, "C5": -0.02, "C6": 0.62, "C7": -0.02, "C8": 0.6, "N1": -1.34, "N2": -1.07, "N3": -1.06, "N4": -1.04, "H1": 0.1, "H2": 0.04, "H3": 0.08, "H4": 0.48, "H5": 0.06, "H6": 0.08, "H7": 0.04, "H8": 0.07, "H9": 0.05, "H10": 0.07}, "mean_basin_volumes_Å3": {"Ag": 22.1, "C": 9.1, "O": 16.2, "N": 10.9, "H": 5.5, "S": 5.2}}, "structure": {"cell": {"a": 6.57, "b": 13.083, "c": 8.268}, "sites": [["Ag", "2a", 0, 0.1117, 0.0111], ["C", "2a", 0, 0.3505, 0.5873], ["C", "2a", 0, 0.5426, 0.437], ["C", "2a", 0, 0.8528, 0.9512], ["C", "2a", 0, 0.8768, 0.543], ["C", "4b", 0.1838, 0.3978, 0.5469], ["C", "4b", 0.1804, 0.772, 0.7358], ["C", "4b", 0.1842, 0.4924, 0.4729], ["C", "4b", 0.1831, 0.955, 0.7605], ["O", "2a", 0, 0.1532, 0.5429], ["O", "4b", 0.1851, 0.2202, 0.7744], ["N", "2a", 0, 0.6378, 0.3726], ["N", "2a", 0, 0.7667, 0.8379], ["N", "2a", 0, 0.9522, 0.8634], ["N", "4b", 0.1865, 0.8698, 0.6431], ["H", "2a", 0, 0.8155, 0.4544], ["H", "2a", 0, 0.9507, 0.4822], ["H", "4b", 0.1358, 0.849, 0.0264], ["H", "4b", 0.1312, 0.672, 0.3382], ["H", "4b", 0.1792, 0.7087, 0.6499], ["H", "4b", 0.1872, 0.0272, 0.6947], ["H", "4b", 0.1732, 0.4709, 0.9416], ["H", "4b", 0.1733, 0.6401, 0.0721], ["H", "4b", 0.1842, 0.0524, 0.3389], ["H", "4b", 0.1838, 0.2316, 0.3116], ["S", "2a", 0, 0.2284, 0.6749]], "relaxed_in": "r²SCAN+rVV10", "starting_structure": "a measured one from the Crystallography Open Database"}, "ground_state": {"method": "r²SCAN+rVV10", "program": "our DFT code", "energy_above_hull_meV_per_atom": 224, "magnetic_order": "none"}, "notes_on_the_results": {"notes": ["The basins leave out 5% of the cell, where the density is under 0.001 electrons per bohr³.", "The remaining notes are on the crystal's structure and ground state.", "Its volume ends 5% smaller than in the measured structure from which it began. The calculation leaves out thermal and zero-point expansion."]}, "run_times": {"this_property": ["Our DFT code, r²SCAN+rVV10 single point with Bader charges (80 atoms, 48 k-points): 47 s on 16 vCPUs (AMD EPYC)."]}}